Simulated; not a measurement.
{"formula": "Mg3Pd7P4", "space_group": "C2/m", "property": "Bader charges", "method": {"name": "r²SCAN, with Bader's analysis of the density", "program": "our DFT code", "known_error": "In our tests on over 100 crystals, our DFT code's and VASP's mean charges of an element differed by 0.01 e in the median, and by about 0.3 e at most, in perchlorates, where our DFT code's match a calculation with all the electrons."}, "notes": ["Sites are numbered by element in the order of the structure's list, and are given only where an element's atoms differ by 0.05 e or more.", "A Bader charge is not an oxidation state: in a salt it's usually smaller, and in an alloy it also counts how the atoms share the space.", "Our own script averages the atoms' charges, and gives any maximum of the density on a bond between two like atoms of a non-metal or metalloid to those atoms.", "Electrons between the atoms, as in an electride, count as an atom's unless the density has a maximum there."], "values": {"mean_charges_e": {"Mg": 1.67, "Pd": -0.42, "P": -0.52}, "charges_of_unlike_sites_e": {"Pd1": -0.61, "Pd2": -0.41, "Pd3": -0.32, "Pd4": -0.42, "P1": -0.57, "P2": -0.47}, "mean_basin_volumes_Å3": {"Mg": 6.0, "Pd": 18.5, "P": 17.8}}, "structure": {"cell": {"a": 14.995, "b": 3.968, "c": 8.892, "beta": 124.33}, "sites": [["Mg", "2a", 0, 0, 0], ["Mg", "4i", 0.3351, 0, 0.3396], ["Pd", "2c", 0, 0, 0.5], ["Pd", "4i", 0.1745, 0, 0.4098], ["Pd", "4i", 0.2986, 0, 0.961], ["Pd", "4i", 0.4894, 0, 0.7294], ["P", "4i", 0.1073, 0, 0.8224], ["P", "4i", 0.3315, 0, 0.7365]], "relaxed_in": "r²SCAN", "starting_structure": "a calculated one from the Alexandria database"}, "ground_state": {"method": "r²SCAN", "program": "our DFT code", "energy_above_hull_meV_per_atom": 64, "magnetic_order": "none"}, "run_times": {"this_property": ["Our DFT code, r²SCAN single point with Bader charges (14 atoms, 432 k-points): 14 s on 16 vCPUs (AMD EPYC)."]}}